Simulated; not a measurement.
{"formula": "KNaCo2Br8", "space_group": "P1", "property": "relaxed structure and formation energy", "method": {"name": "r²SCAN+U+rVV10 (U = 2.3 eV on Co)", "program": "dft", "known_error": "On oxides and halides with a U in our tests, it missed measured formation enthalpies by 0.03 eV per atom and volumes by 2% on average. Its competing phases and elements may have used any of our builds. Put on one zero, their energies agreed within 0.13 meV per atom in nine of ten, but about one magnetic run in fifty ended in another state."}, "notes": ["A learned potential took the relaxation's first steps, and DFT finished it. No distortion of lower symmetry was looked for, except any that an order of spins or orbitals brings, so the crystal may be unstable against one.", "The hull is built from a list of measured and predicted phases of these elements, in the same method. Most of those were relaxed by a learned potential and then loosely by DFT, which in a few left the potential's cell as it was.", "The energies of the metals with a U, and of O₂, F₂ and Cl₂, each have a shift that is fitted to measured formation enthalpies.", "A label such as Co1 counts that element's sites, in the structure's order.", "The formation energy is relative to bcc K, bcc Na, Co's fitted energy and solid Br₂.", "Our list of phases has no other structure of this formula, so none was compared.", "Its gap is called direct or indirect in the zone of the magnetic cell, which is twice as large as the crystal's primitive cell and folds its bands.", "In our tests on five chlorides and bromides, the gap in r²SCAN with a U was up to 1.5 eV too narrow.", "r²SCAN+U+rVV10 can choose the wrong magnetic order, or give one to a crystal that really has none.", "With a U, an order of the d orbitals can distort a crystal far more than it really does."], "caution": "Some of these results are doubtful; see the notes after them.", "structure": {"cell": {"a": 6.621, "b": 6.721, "c": 10.066, "alpha": 90.93, "beta": 107.74, "gamma": 118.82}, "sites": [["K", "1a", 0, 0, 0], ["Na", "1a", 0.0168, 0.5073, 0.4998], ["Co", "1a", 0.5175, 0.7742, 0.2391], ["Co", "1a", 0.5203, 0.2763, 0.7579], ["Br", "1a", 0.1259, 0.2226, 0.6967], ["Br", "1a", 0.2475, 0.4501, 0.3064], ["Br", "1a", 0.37, 0.7246, 0.9936], ["Br", "1a", 0.48, 0.9331, 0.6693], ["Br", "1a", 0.5389, 0.1165, 0.3136], ["Br", "1a", 0.713, 0.3788, 0.0023], ["Br", "1a", 0.7749, 0.591, 0.6766], ["Br", "1a", 0.9101, 0.8234, 0.3275]], "relaxed_in": "r²SCAN+U+rVV10 (U = 2.3 eV on Co)", "before_relaxation": {"source": "a calculated one from the Alexandria database", "space_group": "R-3", "cell": {"a": 6.909, "c": 29.45}, "sites": [["K", "3a", 0, 0, 0], ["Na", "3b", 0, 0, 0.5], ["Co", "6c", 0, 0, 0.2527], ["Br", "6c", 0, 0, 0.3315], ["Br", "18f", 0.0012, 0.358, 0.4385]]}}, "values": {"formation_energy_eV_per_atom": -0.839, "energy_above_hull_meV_per_atom": 146, "band_gap_eV": 1.06, "gap_is_direct": true, "least_direct_gap_eV": 1.06, "density_g_per_cm3": 3.71, "volume_Å3_per_atom": 30.55, "magnetic_order": "antiferromagnetic", "kind_of_order_is_decided_in_this_method": true, "net_moment_μB_per_formula_unit": 0.0, "dimensions_of_bonding": 3, "is_polar": true, "nearest_neighbours_Å": {"Co–Br": 2.31, "Na–Br": 2.94, "K–Br": 3.57}, "neighbours": {"K": "12 Br at 3.57 to 4.28 Å and 1 Co at 4.29 Å [KBr₁₂ cuboctahedron]", "Na": "6 Br (3 at 2.94, 2 at 2.95 and 1 at 2.97 Å) [NaBr₆ octahedron, angles 85 to 97°]", "Co1 and Co2": "4 Br at 2.31 to 2.33 Å [CoBr₄ tetrahedron, angles 103 to 114°]", "Br1, Br2, Br4, Br5, Br7 and Br8": "1 Co at 2.32 to 2.33 Å, 1 Na at 2.94 to 2.97 Å and 1 K at 3.57 to 3.82 Å", "Br3": "1 Co at 2.32 Å and 3 K (1 at 3.64, 1 at 3.73 and 1 at 4.28 Å)", "Br6": "1 Co at 2.31 Å and 3 K (1 at 3.66, 1 at 3.84 and 1 at 4.14 Å)"}, "lowest_mixture_of_other_formulas": [{"formula": "CoBr2", "space_group": "P-3m1", "share_of_atoms": 0.5, "formation_energy_eV_per_atom": -0.679, "structure_is_from": "the Materials Project"}, {"formula": "KBr3", "space_group": "Pnma", "share_of_atoms": 0.333, "formation_energy_eV_per_atom": -1.036, "structure_is_by_analogy": true}, {"formula": "NaBr", "space_group": "Fm-3m", "share_of_atoms": 0.167, "formation_energy_eV_per_atom": -1.8, "structure_is_from": "the Materials Project"}], "energy_above_that_mixture_meV_per_atom": 146}, "notes_on_the_results": {"notes": ["The crystal's relaxation began in space group R-3 with 12 atoms in the primitive cell, and didn't keep that symmetry.", "Through its 6 Br, Na shares corners with 6 Co. Through its 4 Br, each Co shares corners with 3 Na. That count leaves out K.", "Occupations of the d shells' natural orbitals, out of 1 for each spin, with U = 2.3 eV on Co: Co1, majority 1.00 × 5 and minority 0.99, 0.52, 0.30, 0.21, 0.19; Co2, majority 1.00 × 5 and minority 1.00, 0.45, 0.38, 0.20, 0.18.", "The electrons with a U may settle in several states, and this is the lowest that a search found in this cell. The orbitals with a U have less symmetry than the starting structure, and the atoms were free to follow."]}, "run_times": {"relaxation_and_ground_state": ["The learned potential PET-OMat, first guess at the structure, which DFT may not use (12 atoms): 8 s on 4 vCPUs (AMD EPYC).", "r²SCAN+U+rVV10 single point (12 atoms, 25 k-points, spin-polarised): 62 s on 4 vCPUs (AMD EPYC).", "r²SCAN+U+rVV10 search for the lowest filling of the orbitals, 2 runs (12 atoms, spin-polarised, light settings): 3.9 min (12 k-points) and 5.1 min (16 k-points) on 4 vCPUs (AMD EPYC).", "r²SCAN+U+rVV10 search for the lowest filling of the orbitals (24 atoms, 8 k-points, spin-polarised, light settings): 32 s on 16 vCPUs (AMD EPYC).", "r²SCAN+U+rVV10 single point, 3 runs (12 atoms, 25 k-points, spin-polarised): 22 to 34 s each on 4 vCPUs (AMD EPYC), summing to 79 s.", "r²SCAN+U+rVV10 single point, 30 runs: from 7 s (12 atoms, 60 k-points, light settings) to 37 s (48 atoms, 24 k-points, spin-polarised, light settings) on 16 vCPUs (AMD EPYC), summing to 8.2 min.", "r²SCAN+U+rVV10 relaxation, 3 runs (12 atoms, spin-polarised): from 19 s (60 k-points, 2 steps) to 43 s (60 k-points, 9 steps) on 16 vCPUs (AMD EPYC), summing to 96 s.", "r²SCAN+U+rVV10 single point with band energies, 3 runs (24 atoms, 54 k-points, spin-polarised): from 30 s (bands at 15 k-points) to 65 s (bands at 77 k-points) on 16 vCPUs (AMD EPYC), summing to 2.5 min.", "Together these used 4.2 vCPU-hours."]}}